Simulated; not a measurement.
{"formula": "Y2VZnN", "space_group": "P4/mmm", "property": "magnetic moments under pressure", "method": {"name": "r²SCAN, from cells of slightly less and more volume with the shape and atoms relaxed, at 0 K", "program": "dft", "known_error": "In our tests of r²SCAN on three strongly magnetic metals, the net moment's fall with pressure was within 12% of the measured one in two of them, but three times too small in YFe₂, and in 29 crystals whose d ln m/d ln V was 1 or more, another meta-GGA found no magnetic order in half, and typically differed by a factor of two in the rest."}, "notes": ["The remaining notes are on the crystal's structure and ground state.", "r²SCAN can give a metal moments that are too large, or that the real one lacks, and can choose the wrong order."], "structure": {"cell": {"a": 4.91, "c": 3.871}, "sites": [["Y", "2e", 0, 0.5, 0.5], ["V", "1a", 0, 0, 0], ["Zn", "1c", 0.5, 0.5, 0], ["N", "1b", 0, 0, 0.5]], "relaxed_in": "r²SCAN", "starting_structure": "a calculated one from the Alexandria database"}, "values": {"log_moment_slope_with_log_volume": 0.71, "hydrostatic_bulk_modulus_GPa": 101}, "ground_state": {"method": "r²SCAN", "program": "dft", "energy_above_hull_meV_per_atom": 60, "magnetic_order": "ferromagnetic"}, "notes_on_the_results": {"notes": ["With 2% less and more volume (steps of 0.02 in ln V), and the shape and atoms relaxed, in the same magnetic order, the pressure changes by +2.11 and −1.94 GPa, which is a bulk modulus of 101 GPa. Each 1% of volume changes a by 0.39% and c by 0.21%.", "The integral of the spin density's size, which is 0.63 μB per atom, changes by −1.41% when squeezed and by +1.43% when stretched, so d ln m/d ln V is 0.71. The net moment changes by −0.005 and +0.006 μB per formula unit."]}, "run_times": {"this_property": ["r²SCAN relaxation in a fixed cell, 5 runs (5 atoms, 882 k-points, spin-polarised, 1 step): 7 to 14 s each on 16 vCPUs (Intel Xeon), summing to 59 s."]}}